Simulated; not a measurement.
{"formula": "BaSr2Pt2", "space_group": "P4/mbm", "property": "relaxed structure and formation energy", "method": {"name": "r²SCAN", "program": "our DFT code", "known_error": "On alloys and other crystals with few anions or none in our tests, it missed measured formation enthalpies by 0.05 eV per atom and volumes by 1.5% on average. Its competing phases and elements may have used any of our builds. Put on one zero, their energies agreed within 0.13 meV per atom in nine of ten, but about one magnetic run in fifty ended in another state."}, "notes": ["A learned potential took the relaxation's first steps, and DFT finished it. No distortion of lower symmetry was looked for, except any that an order of spins or orbitals brings, so the crystal may be unstable against one.", "The values with spin–orbit coupling rest on a further run, with no atom moved. All the others leave it out. In our tests on six compounds, our DFT code and VASP differed by 0.01 eV per atom on average in the coupling's effect on the formation energy.", "The hull is built from a list of measured and predicted phases of these elements, in the same method. Most of those were relaxed by a learned potential and then loosely by DFT, which in a few left the potential's cell as it was.", "In our tests the cohesive energies of 22 transition metals missed by 0.4 eV per atom on average, and a compound carries its elements' errors in proportion.", "The states at the Fermi level are averaged over about 0.1 eV.", "The formation energy is relative to bcc Ba, fcc Sr (ferromagnetic in r²SCAN, unlike the real metal; the moments lower that metal by about 8 meV per Sr atom) and fcc Pt.", "Our list of phases has no other structure of this formula, so none was compared."], "values": {"formation_energy_eV_per_atom": -0.733, "energy_above_hull_meV_per_atom": 70, "cohesive_energy_eV_per_atom": 4.13, "band_gap_eV": 0.0, "states_at_fermi_level_per_eV_per_atom": 0.19, "unenhanced_sommerfeld_coefficient_mJ_per_K2_per_mol_of_atoms": 0.45, "density_g_per_cm3": 7.77, "volume_Å3_per_atom": 30.05, "magnetic_order": "none", "formation_energy_with_spin_orbit_eV_per_atom": -0.681, "band_gap_with_spin_orbit_eV": 0.0, "states_at_fermi_level_with_spin_orbit_per_eV_per_atom": 0.2, "dimensions_of_bonding": 3, "is_polar": false, "nearest_neighbours_Å": {"Pt–Pt": 2.77, "Ba–Pt": 3.24, "Sr–Pt": 3.24}, "neighbours": {"Ba": "4 Pt at 3.24 Å and 8 Sr at 3.81 Å [distorted cuboctahedron]", "Sr": "6 Pt (4 at 3.24 and 2 at 3.39 Å), 1 Sr at 3.69 Å and 4 Ba at 3.81 Å", "Pt": "1 Pt at 2.77 Å, 6 Sr (4 at 3.24 and 2 at 3.39 Å) and 2 Ba at 3.24 Å"}, "lowest_mixture_of_other_formulas": [{"formula": "Sr3Pt2", "space_group": "R-3", "share_of_atoms": 0.667, "formation_energy_eV_per_atom": -0.808, "structure_is_from": "the Materials Project"}, {"formula": "Ba2Pt", "space_group": "R-3m", "share_of_atoms": 0.2, "formation_energy_eV_per_atom": -0.723, "structure_is_from": "Alexandria"}, {"formula": "BaPt", "space_group": "P6_3/mmc", "share_of_atoms": 0.133, "formation_energy_eV_per_atom": -0.893, "structure_is_from": "the Materials Project"}], "energy_above_that_mixture_meV_per_atom": 70}, "structure": {"cell": {"a": 8.139, "c": 4.537}, "sites": [["Ba", "2a", 0, 0, 0], ["Sr", "4h", 0.1604, 0.6604, 0.5], ["Pt", "4g", 0.3795, 0.8795, 0]], "relaxed_in": "r²SCAN", "before_relaxation": {"source": "a calculated one from the Alexandria database", "space_group": "P4/mbm", "cell": {"a": 8.234, "c": 4.532}, "sites": [["Ba", "2a", 0, 0, 0], ["Sr", "4h", 0.1597, 0.6597, 0.5], ["Pt", "4g", 0.3796, 0.8796, 0]]}}, "notes_on_the_results": {"notes": ["No lower state came from starting with parallel spins.", "Its electrons could fill whole bands, but these overlap the next by at least 0.80 eV."]}, "run_times": {"relaxation_and_ground_state": ["The learned potential PET-MAD, first guess at the structure, which DFT may not use (10 atoms): 10 s on 4 vCPUs (AMD EPYC).", "Our DFT code, r²SCAN single point, 5 runs (10 atoms): from 17 s (108 k-points, light settings) to 34 s (300 k-points) on 4 vCPUs (Intel Xeon), summing to 2.4 min.", "Our DFT code, r²SCAN relaxation (10 atoms, 160 k-points, 5 steps): 8 s on 16 vCPUs (AMD EPYC).", "Our DFT code, r²SCAN single point with band energies (10 atoms, 160 k-points, bands at 84 k-points): 8 s on 16 vCPUs (AMD EPYC).", "Our DFT code, r²SCAN single point with density of states (10 atoms, 64 k-points, 512-point k-mesh for the density of states): 31 s on 4 vCPUs (Intel Xeon).", "Our DFT code, r²SCAN+SOC single point with density of states (10 atoms, 64 k-points, 512-point k-mesh for the density of states): 25 s on 16 vCPUs (AMD EPYC).", "Together these used 23 vCPU-minutes."]}}